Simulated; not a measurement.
{"formula": "ZrMoZn", "space_group": "R-3m", "property": "relaxed structure and formation energy", "method": {"name": "r²SCAN", "program": "dft", "known_error": "On alloys and other crystals with few anions or none in our tests, it missed measured formation enthalpies by 0.05 eV per atom and volumes by 1.5% on average. Its competing phases and elements may have used any of our builds. Put on one zero, their energies agreed within 0.13 meV per atom in nine of ten, but about one magnetic run in fifty ended in another state."}, "notes": ["A learned potential took the relaxation's first steps, and DFT finished it. No distortion of lower symmetry was looked for, except any that an order of spins or orbitals brings, so the crystal may be unstable against one.", "The hull is built from a list of measured and predicted phases of these elements, in the same method. Most of those were relaxed by a learned potential and then loosely by DFT, which in a few left the potential's cell as it was.", "In our tests the cohesive energies of 22 transition metals missed by 0.4 eV per atom on average, and a compound carries its elements' errors in proportion.", "The states at the Fermi level are averaged over about 0.1 eV.", "A label such as Zr1 counts that element's sites, in the structure's order.", "The formation energy is relative to ω-Zr (lower in r²SCAN than its usual form), bcc Mo and hcp Zn.", "Our list of phases has no other structure of this formula, so none was compared.", "r²SCAN can give a metal moments that are too large, or that the real one lacks, and can choose the wrong order."], "values": {"formation_energy_eV_per_atom": -0.168, "energy_above_hull_meV_per_atom": 84, "cohesive_energy_eV_per_atom": 4.43, "band_gap_eV": 0.0, "states_at_fermi_level_per_eV_per_atom": 0.68, "unenhanced_sommerfeld_coefficient_mJ_per_K2_per_mol_of_atoms": 1.61, "density_g_per_cm3": 7.96, "volume_Å3_per_atom": 17.56, "magnetic_order": "antiferromagnetic", "kind_of_order_is_decided_in_this_method": true, "net_moment_μB_per_formula_unit": 0.0, "dimensions_of_bonding": 3, "is_polar": false, "nearest_neighbours_Å": {"Zn–Zn": 2.59, "Mo–Mo": 2.61, "Mo–Zn": 2.66, "Zr–Zn": 3.02}, "neighbours": {"Zr1": "6 Zn at 3.10 Å, 6 Mo (3 at 3.11 and 3 at 3.13 Å) and 4 Zr (1 at 3.23 and 3 at 3.26 Å)", "Zr2": "9 Zn (3 at 3.02 and 6 at 3.14 Å), 3 Mo at 3.12 Å and 4 Zr at 3.23 Å", "Zr3": "3 Zn at 3.04 Å, 9 Mo at 3.12 Å and 4 Zr at 3.26 Å", "Mo1": "6 Zn at 2.66 Å and 6 Zr at 3.12 Å [icosahedron]", "Mo2": "3 Mo at 2.61 Å, 3 Zn at 2.68 Å and 6 Zr (3 at 3.12 and 3 at 3.13 Å) [icosahedron]", "Mo3": "6 Mo (2 at 2.61 and 4 at 2.67 Å) and 6 Zr (2 at 3.11 and 4 at 3.12 Å) [icosahedron]", "Zn": "4 Zn (2 at 2.59 and 2 at 2.75 Å), 2 Mo at 2.66 and 2.68 Å and 6 Zr at 3.02 to 3.14 Å [icosahedron]"}, "lowest_mixture_of_other_formulas": [{"formula": "ZrMo2", "space_group": "Fd-3m", "share_of_atoms": 0.5, "formation_energy_eV_per_atom": -0.13, "structure_is_from": "the Materials Project"}, {"formula": "ZrZn2", "space_group": "Fd-3m", "share_of_atoms": 0.5, "formation_energy_eV_per_atom": -0.374, "structure_is_from": "the Materials Project"}], "energy_above_that_mixture_meV_per_atom": 84}, "structure": {"cell": {"a": 5.333, "c": 38.497}, "sites": [["Zr", "6c", 0, 0, 0.2367], ["Zr", "6c", 0, 0, 0.3207], ["Zr", "6c", 0, 0, 0.4577], ["Mo", "3a", 0, 0, 0], ["Mo", "6c", 0, 0, 0.1118], ["Mo", "9d", 0.5, 0, 0.5], ["Zn", "18h", 0.1617, 0.8383, 0.6111]], "relaxed_in": "r²SCAN", "before_relaxation": {"source": "a calculated one from the Alexandria database", "space_group": "R-3m", "cell": {"a": 5.338, "c": 38.941}, "sites": [["Zr", "6c", 0, 0, 0.2361], ["Zr", "6c", 0, 0, 0.3211], ["Zr", "6c", 0, 0, 0.4579], ["Mo", "3a", 0, 0, 0], ["Mo", "6c", 0, 0, 0.1113], ["Mo", "9d", 0.5, 0, 0.5], ["Zn", "18h", 0.1616, 0.8384, 0.6113]]}}, "run_times": {"relaxation_and_ground_state": ["The learned potential PET-MAD, first guess at the structure, which DFT may not use (18 atoms): 17 s on 4 vCPUs (AMD EPYC).", "r²SCAN single point (18 atoms, 49 k-points, spin-polarised): 87 s on 4 vCPUs (Intel Xeon).", "r²SCAN relaxation (18 atoms, 144 k-points, spin-polarised, 6 steps): 59 s on 16 vCPUs (Intel Xeon).", "r²SCAN single point (18 atoms, 121 k-points, light settings): 13 s on 4 vCPUs (Intel Xeon).", "r²SCAN single point, 13 runs (spin-polarised): from 9 s (18 atoms, 121 k-points, light settings) to 69 s (36 atoms, 64 k-points, light settings) on 16 vCPUs, summing to 7.4 min.", "r²SCAN single point with band energies (36 atoms, 196 k-points, bands at 48 k-points, spin-polarised): 89 s on 16 vCPUs (Intel Xeon).", "Together these used 2.8 vCPU-hours."]}}